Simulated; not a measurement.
{"formula": "Ti4PN2S", "space_group": "P-6m2", "property": "orbital make-up of the electronic states", "method": {"name": "r²SCAN, with Löwdin's projections of the states", "program": "our DFT code", "known_error": "In our tests on 61 crystals, our DFT code and VASP agreed within 0.05 eV on a centre and 1 point on a share nine times in ten, but another choice of orbitals often changes a share by 10 to 60% of itself, and typically moves a centre by 0.1 eV, or by 0.3 for an early metal's d and 0.7 for a metal's p."}, "notes": ["Our DFT code projects the states on free atoms' orbitals, made orthogonal by Löwdin's method, and our own script averages over energy, so counts and shares are approximate.", "A shell's centre is the mean energy of the middle 80% of its filled states, over all its element's atoms, and its marks are the means around their 10% and 90% points. Its count includes its share of the bonds, so a formally empty shell has one too.", "What a shell has below the lowest energy that is counted, as in the 2s bands of N, O and F, is left out, so its count can be short.", "Energies are from the Fermi level, and states are counted down to −12 eV. A shell may have gaps between its marks, so its centre is a mean and needn't be a level. Weight in a distant band can pull a mark far out, and the centre too.", "Densities of states are of both spins, and are converged to about 5%, except beside narrow peaks and in dips. Those at the Fermi level are averaged over about 0.1 eV, so beside a steep edge they take in its tail.", "The rest of the states lies in shells that aren't named, such as most elements' outer s, or in no orbital, as between the atoms. Most metals' empty p shells aren't projected on, so their neighbours' counts and shares take in part of that weight."], "structure": {"cell": {"a": 3.172, "c": 11.136}, "sites": [["Ti", "2g", 0, 0, 0.3471], ["Ti", "2h", "1/3", "2/3", 0.153], ["P", "1a", 0, 0, 0], ["N", "2i", "2/3", "1/3", 0.2516], ["S", "1d", "1/3", "2/3", 0.5]], "relaxed_in": "r²SCAN", "starting_structure": "a calculated one from the Open Quantum Materials Database"}, "values": {"filled_shells": {"Ti 3d": {"electrons_per_atom": 2.7, "centre_eV": -3.19, "lower_mark_eV": -6.5, "upper_mark_eV": -0.5}, "P 3p": {"electrons_per_atom": 3.8, "centre_eV": -3.8, "lower_mark_eV": -6.2, "upper_mark_eV": -1.4}, "N 2p": {"electrons_per_atom": 4.2, "centre_eV": -5.62, "lower_mark_eV": -6.9, "upper_mark_eV": -4.4}, "S 3p": {"electrons_per_atom": 4.6, "centre_eV": -5.56, "lower_mark_eV": -7.6, "upper_mark_eV": -3.3}}, "states_at_the_fermi_level_per_eV_per_atom": 0.4, "mean_states_per_eV_per_atom_in_ranges_from_the_fermi_level": {"−1.5 to 0 eV": 0.41, "−0.3 to 0 eV": 0.35, "0 to 0.3 eV": 0.47, "0 to 1.5 eV": 0.75}, "shares_at_the_fermi_level_percent": {"Ti 3d": 87, "P 3p": 4, "N 2p": 3, "S 3p": 3, "the rest": 3}, "states_at_the_fermi_level_per_eV_per_atom_of_its_element": {"Ti 3d": 0.7, "P 3p": 0.12, "N 2p": 0.054, "S 3p": 0.081}}, "ground_state": {"method": "r²SCAN", "program": "our DFT code", "energy_above_hull_meV_per_atom": 50, "magnetic_order": "none"}, "notes_on_the_results": {"notes": ["Within 1.5 eV of the Fermi level the density of states, per eV and atom and averaged over about 0.1 eV, is highest (1.39) at the upper end of that range. Within 1.5 eV of the Fermi level it is lowest (0.21) at −0.40 eV."]}, "run_times": {"this_property": ["Our DFT code, r²SCAN single point with density of states (8 atoms, 676 k-points, 3,456-point k-mesh for the density of states): 51 s on 4 vCPUs (AMD EPYC)."]}}